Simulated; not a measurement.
{"formula": "K2CrNpTe4", "space_group": "P2/m", "property": "Mössbauer parameters", "of": {"nucleus": "237Np"}, "method": {"name": "r²SCAN+rVV10", "program": "dft", "known_error": "In our tests its isomer shifts missed 6 measured ones by 6 mm/s on average, of a range of 92."}, "notes": ["The parameters are for atoms at rest. They are calculated with harder PAW data than usual. Velocities are for the γ ray of 59.54 keV. The coupling is eQVzz, for the ground level's tabulated quadrupole moment Q of +3886 mb (Stone, IAEA, INDC(NDS)-0833, 2021).", "The isomer shift is against NpAl₂, from the density at the nucleus by a straight line that is fitted to the measured shifts of 6 sites. So few sites, of which only one is in a metal, make the known error itself unsure. The one of Np(VI) was missed by 16 mm/s when it was left out of the fit. We haven't compared this nucleus's calculated couplings with measured ones.", "Spin–orbit coupling is left out, which can move the gradients at and beside Np and Te. In our tests it moved some heavy elements' by next to nothing, and Bi's in Bi₂Se₃ by over half.", "The gradients are those of the magnetic state, whose order, uneven filling of the orbitals or slight distortion can give a site a gradient or an asymmetry that the structure's symmetry forbids.", "The remaining notes are on the crystal's structure and ground state.", "A partly filled 5f shell has several states in r²SCAN, and a calculation can end in one that is up to 0.1 eV per atom above the lowest, with another gap and another ranking of the magnetic orders. In our tests, r²SCAN's volumes for metals with moments on uranium, plutonium or americium ran from 6% too small to 15% too large.", "The ground state's moments on neptunium are the spins alone, without the orbital moments that spin–orbit coupling brings. The real moments on neptunium, and their order, may be quite different, and in many such metals they vanish.", "DFT can miss strong correlation in the 5f bands of neptunium, so the real states at the Fermi level may be quite different.", "r²SCAN+rVV10 can give a metal moments that are too large, or that the real one lacks, and can choose the wrong order."], "caution": "The crystal's structure or ground state is in some doubt; see the notes after the results.", "structure": {"cell": {"a": 7.551, "b": 4.351, "c": 8.472, "beta": 107.5}, "sites": [["K", "1a", 0, 0, 0], ["K", "1e", 0.5, 0.5, 0], ["Cr", "1f", 0, 0.5, 0.5], ["Np", "1g", 0.5, 0, 0.5], ["Te", "2m", 0.2066, 0, 0.6938], ["Te", "2n", 0.2403, 0.5, 0.2926]], "relaxed_in": "r²SCAN+rVV10", "starting_structure": "a calculated one from the Alexandria database"}, "values": {"sites": {"Np": {"isomer_shift_mm_per_s": 18, "quadrupole_coupling_mm_per_s": null}}}, "ground_state": {"method": "r²SCAN+rVV10", "program": "dft", "energy_above_hull_meV_per_atom": 69, "magnetic_order": "ferromagnetic", "kind_of_order_is_decided_in_this_method": false}, "notes_on_the_results": {"notes": ["At Np the calculation gives a quadrupole coupling eQVzz of ±13.87 mm/s, from Vzz = ±7.09 and η = 0.99, with Vzz in 10²¹ V/m².", "No quadrupole coupling is given as a value, since the f shell may be partly filled, and this calculation can't be relied on for which of its orbitals are filled.", "No hyperfine field is given, since at Np it usually comes mostly from the 5f electrons' orbital moment, which needs spin–orbit coupling.", "The remaining notes are on the crystal's structure and ground state.", "The magnetic order is undecided, since the lowest states are too close to rank with confidence.", "Spin–orbit coupling takes the ground state's density of states at the Fermi level from 0.20 to 0.26 per eV per atom. The coupling's change in the states at the Fermi level is only rough, above all near a band's edge, since its tetrahedra aren't corrected for the bands' curvature."]}, "run_times": {"this_property": ["r²SCAN+rVV10 single point with electric field gradients, 2 runs (8 atoms, spin-polarised, 800 eV cutoff): 29 min (1,440 k-points) and 2.1 h (704 k-points) on 32 vCPUs (Intel Xeon)."]}}